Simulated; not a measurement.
{"title": "A matched pair for the selective deposition of Co: CCTBA, with BuSH as the inhibitor, on TiN(100) and on Si₃N₄", "precursor": "CCTBA [dicobalt hexacarbonyl tert-butylacetylene]", "inhibitor": "BuSH [butanethiol]", "co-reactant": "H₂ [hydrogen]", "series": ["Selective deposition: each precursor, after BuSH [butanethiol], on two surfaces. The first is bare TiN(100), and the second is amorphous Si₃N₄ with 4.3 NH₂ and 4.3 NH per nm²"], "method": "Plane-wave PAW DFT, on periodic slabs. Learned potentials quenched any glass and proposed the poses and paths, and r²SCAN+rVV10 refined the lowest, so it gives the structures, bond lengths and charges. The other functionals' energies are single points on those structures, with hybrids only where the slab has a gap. A lower pose or path may exist, and only a few sorts of first reaction were searched. On a layer those were up to three sorts at what is left of the surface, and one attack on the inhibitor.", "known_errors": "Such calculations failed our test of whether they predict a measured selectivity. A kinetic rule, which we fixed beforehand, turned their energies into a call of growth on one surface, on the other, or with no selectivity. It was right for 22 of 50 published cases (44%), where always saying “no selectivity” is right for 25. Of the 25 selective cases it got 6 and had 3 backwards, and it called 9 of the other 25 selective. Where all the functionals agreed it was right for 19 of 38. On 24 further cases it got 11, as does that same guess. This tests the slabs, the energies and that rule together, and says nothing of any one energy's accuracy. The simpler comparisons of rates that are given here weren't tested themselves, and neither they nor the methods' agreement should be read as a forecast of whether or where a film grows. Each surface is one small, ideal patch, which is taken to stay as it is. A rate is that of the most reactive site that was found, however scarce, so a face with few such sites can seem as reactive as one with many. Steps, grain boundaries, dirt, later reactions, the precursor's decomposition in the gas and the growth of nuclei are left out, so a ratio of first steps' rates isn't a film's selectivity. This method's transition states missed our check against measurements: r²SCAN+rVV10 put 18 of 19, mostly of small molecules on silicon and metals, lower against the gas than experiments do, and was off by 0.38 eV on average (76% of their mean size, or 3.7 decades in a rate at 250 °C), and rev-vdW-DF2 by 0.30 eV (59%). A second check judged r²SCAN+rVV10's mean errors by pass marks that we fixed beforehand. Its measurements are mostly of small molecules, and its desorptions mostly of weakly bound ones, near 200 K. The 55 free-energy barriers to desorption from metals were 22% off, mostly too high, which passes, but is no better than guessing one value for all (rev-vdW-DF2 was 30% off, mostly too low, and misses). Without Au and Ag r²SCAN+rVV10's error is 32%, which would miss. The 31 on bare oxides and graphite were 18% off, which passes (rev-vdW-DF2 was 29% off, and misses). The 20 prefactors of desorption were 1.5 decades off, mostly too high, which only just passes, but is no better than guessing one value for all. The 16 free-energy barriers to a first reaction on metals were 26% off, mostly too low, which misses (rev-vdW-DF2 was 26% off, mostly too low, and misses). The 14 free-energy barriers to a layer's decomposition on metals were 51% off, mostly too high, which misses, and is no better than guessing one value for all (rev-vdW-DF2 was 50% off, and misses). The worst was four times too high, in a perfect layer that left its fragments no free site, and 3 more layers gave no value. The 10 chances that a precursor reacts at a collision were 4.2 decades off, too high in 8, which misses, and is no better than guessing one value for all (rev-vdW-DF2 was 4.0 decades off, too high in 8, and misses). About half of those references are our estimates from the dose that saturates a face, whereas the calculation is for its best site. The 12 chances that H₂ or CH₄ reacts at a collision with a metal were 1.6 decades off, too high in 12, which passes (rev-vdW-DF2 was 1.0 decades off, too high in 10, and passes). The 43 full layers' densities were 27% off, which misses. On metals the outcome was right for 42 of 43 molecules that react on heating, and 18 of 27 that leave whole, which misses. Another 5 of its slowest cases hadn't ended. No rate was checked for a precursor of Mo, Ru or Hf, on a native oxide, or for any precursor on a layer. The Si₃N₄ slab isn't in its lowest form. The values here count from the slab as it was prepared, unless they say otherwise.", "definitions": "Energies are electronic ones, in eV, with no zero-point term. A binding energy, a top and a reaction energy count from the surface and the molecule apart, and are negative where they lie lower. A reaction's top is its highest saddle, or what stands in for one, and its products may lie higher still. Its barrier is that top above the whole molecule's bound state, as it's given. No barrier was searched between that state and the gas or a path's start, so the desorption barrier is taken as the binding's size. A reaction's values are those of the site where its path was followed, and its product may lie lower at another. A table of the fastest reaction's rates takes each method's own fastest at each temperature. But on a layer each reaction's way in from the gas was followed too, and gives the top where it's the harder step. A layer's loss counts from the intact layer, with any co-reactant apart. It's that of one of the better-held molecules, so a weaker one may go sooner, and the last ones later. A method that has no value for it is given r²SCAN+rVV10's in the fates. Those and the uptakes are a freshly dosed layer's, before any co-reactant. A star marks what is bound to the surface, and ·H a molecule or ligand that has taken up a hydrogen.", "rates": {"about": "Rates are by transition-state theory, from each named method's energies on r²SCAN+rVV10's structures, with a value for each temperature. The spread is the range of the methods' logarithms. rev-vdW-DF2 and optB88-vdW are close kin, so their agreement shows little. Gases are ideal, with their translation, rigid rotation, symmetry number and spin. Calculated vibrations are r²SCAN+rVV10's harmonic ones, of the whole molecule and of the surface's light atoms that it engages. A small imaginary one counts as real, and any under 50 cm⁻¹ is raised to that. Estimated vibrations come from a rule of ours, which turns a gas's rigid motions into soft vibrations and is fitted to calculated ones, so their prefactors are only typical ones. On 919 calculated states, most of them outside that fit, it misses the free energy's thermal part by 12% on average (about 13-fold in a rate at 280 °C), and by far more with bulky ligands, so it's shifted to match a like calculated state where there is one. For a bulky precursor that is bonded or reacting on an insulator's layer, that shift instead comes from fits of ours to how tightly its structure is held, made on about 4,000 calculated states. With each face left out in turn, they miss those states' thermal part by 5% on average (about threefold in a rate at 250 °C). They're less sure in the most crowded states, and at a top that is no saddle. On a conductor's layer the same fits are used, and are less sure, since they were made on insulators. They're corrected there by half of their mean miss on the clean face, for that precursor or else for others. Every site is taken to cover 0.2 nm², to match the calculated one, to ignore its neighbours and to trap each molecule that strikes it while it's empty. Desorption follows from that by detailed balance. “At once” marks a constant over kT/h, about 10¹³ s⁻¹, where this theory fails and no spread is given. A reaction's rate is how fast an unreacted site is converted for good, if that were its only reaction. A product can fall back until its by-product leaves, or until a further step uses it up, which is assumed to take a second. Only the time that a site spends unreacted is counted, so a rate can exceed that step's. A layer's group that leaves as a molecule counts as lost only once it's in the gas. An H atom that splits off an arriving molecule on a metal is assumed not to return. The rate includes the wait for a molecule, so it can't exceed the collisions, and methods that all reach that limit may still differ on the barrier. Tunnelling, other conformers and a weakly bound molecule's free gliding are left out, so the spread isn't the whole error. These are single steps on an ideal face, and not rates of growth.", "celsius": [150, 250, 350], "pressures_Pa": {"precursor": 10, "inhibitor": 100, "co-reactant": 100}}, "surfaces": {"TiN(100)": {"is": "bare TiN(100)", "work_function_eV": {"r²SCAN+rVV10": 2.79}}, "Si₃N₄": {"is": "amorphous Si₃N₄ with 4.3 NH₂ and 4.3 NH per nm²", "note": "This is one patch of 1.2 nm² of one glass, whose sites differ from each other and from other patches'. Its top has tetrahedra that share an edge, which may be unusually reactive.", "slab's_band_edges_from_the_vacuum_eV": {"r²SCAN+rVV10": {"highest_filled": -4.53, "lowest_empty": -0.76}, "HSE06-D3(BJ)": {"highest_filled": -5.15, "lowest_empty": -0.75}}}}, "precursor_on_the_clean_surfaces": {"Si₃N₄": {"cell": "1.16 nm², 105 atoms before the gas, 1×1 k-points and 540 eV", "doubts": ["Some of these results are doubtful; see the notes after them."], "whole_molecule": {"held_by": "1 hydrogen bond between its O and the face's H", "shortest_distances_Å": {"its O to the face's H": 2.3}, "bader_charge_of_the_bound_molecule_e": -0.04, "binding_energy_eV": {"r²SCAN+rVV10": -0.97, "rev-vdW-DF2": -0.82, "optB88-vdW": -1.14, "HSE06-D3(BJ)": -1.06, "ωB97M-V": -1.01, "spread": "0.32 eV (33%)"}, "vibrations": "calculated", "desorption": {"log10_prefactor_per_second_at_250_C": 18.8, "log10_rate_constant_per_second": {"r²SCAN+rVV10": [8.4, 10.4, 11.7], "rev-vdW-DF2": [10.2, 11.9, 13.0], "optB88-vdW": [6.4, 8.8, 10.4], "HSE06-D3(BJ)": [7.3, 9.5, 11.0], "ωB97M-V": [7.9, 10.0, 11.4], "spread": [3.8, 3.1, 2.6]}}}, "fastest_reaction_by_r²SCAN+rVV10_at_250_C": {"equation": "CCTBA → Co₂(CO)₅(C₆H₁₀)* + CO", "sort": "loss of its CO to the gas", "lengths_at_its_top_Å": {"Co–C, parting": 2.81, "Co–N, forming": 3.04}, "reaction_energy_with_the_by_product_in_the_gas_eV": {"r²SCAN+rVV10": 0.1, "rev-vdW-DF2": 0.17, "optB88-vdW": -0.15, "HSE06-D3(BJ)": -0.06, "ωB97M-V": -0.13, "spread": "0.32 eV (320%)"}, "desorption_barrier_of_the_by_product_eV": {"r²SCAN+rVV10": 0.25, "rev-vdW-DF2": 0.22, "optB88-vdW": 0.31, "HSE06-D3(BJ)": 0.27, "ωB97M-V": 0.25, "spread": "0.09 eV (36%)"}, "vibrations": "calculated", "log10_prefactor_per_second_at_250_C": 14.6}, "other_reactions": [{"equation": "N–H* + CCTBA → N–Co₂(CO)₆(C₆H₁₀·H)*, with further changes of bonds", "notes_on_the_results": {"doubts": ["Bonds other than its own changed too, and the energies include that.", "A path with a saddle 0.12 eV lower was passed over, for its poorer product or its other stages."]}}], "notes_on_the_results": {"doubts": ["The search for poses also met a reacted state at about -1.3 eV in r²SCAN+rVV10, below the bound molecule and every product on the surface that is given. No path to it is given, so the molecule may be held more firmly than these values and rates suggest."]}}}, "inhibitor_on_the_clean_surfaces": {"TiN(100)": {"cell": "1.16 nm², 104 atoms before the gas, 3×3 k-points and 510 eV", "whole_molecule": {"held_by": "1 bond between its S and the face's Ti", "shortest_distances_Å": {"its S to the face's Ti": 2.68}, "bader_charge_of_the_bound_molecule_e": -0.04, "binding_energy_eV": {"r²SCAN+rVV10": -1.06, "rev-vdW-DF2": -0.93, "optB88-vdW": -1.07, "spread": "0.14 eV (13%)"}, "vibrations": "calculated", "desorption": {"log10_prefactor_per_second_at_250_C": 17.6, "log10_rate_constant_per_second": {"r²SCAN+rVV10": [6.0, 8.3, 9.8], "rev-vdW-DF2": [7.6, 9.6, 10.8], "optB88-vdW": [5.9, 8.2, 9.7], "spread": [1.7, 1.4, 1.1]}}}, "fastest_reaction_by_r²SCAN+rVV10_at_250_C": {"equation": "BuSH → SBu* + H*, by S–H scission, with the H going to the face's N", "doubts": ["Some of these results are doubtful; see the notes after them."], "sort": "scission of its S–H bond at the face's N", "lengths_at_its_top_Å": {"S–H, parting": 1.55, "H–N, forming": 1.45}, "bader_charge_of_the_gas's_atoms_at_its_end_e": -0.27, "vibrations": "calculated and estimated", "log10_prefactor_per_second_at_250_C": 13.4, "notes_on_the_results": {"doubts": ["By r²SCAN+rVV10 at 250 °C its H could return within a second, so its rate holds only if that H is carried off."]}}, "other_reactions": [{"equation": "BuSH → SBu* + H*, by S–H scission, on the face's metal atoms"}, {"equation": "BuSH → SH* + C₄H₉*"}]}, "Si₃N₄": {"cell": "1.16 nm², 105 atoms before the gas, 1×1 k-points and 510 eV", "whole_molecule": {"held_by": "1 hydrogen bond between its H and the face's N and 1 hydrogen bond between its S and the face's H", "shortest_distances_Å": {"its H to the face's N": 2.03, "its S to the face's H": 2.5}, "bader_charge_of_the_bound_molecule_e": -0.04, "binding_energy_eV": {"r²SCAN+rVV10": -0.77, "rev-vdW-DF2": -0.71, "optB88-vdW": -0.87, "HSE06-D3(BJ)": -0.88, "ωB97M-V": -0.77, "spread": "0.17 eV (22%)"}, "vibrations": "calculated", "desorption": {"log10_prefactor_per_second_at_250_C": 17.4, "log10_rate_constant_per_second": {"r²SCAN+rVV10": [9.4, 10.9, 11.9], "rev-vdW-DF2": [10.1, 11.5, 12.4], "optB88-vdW": [8.2, 9.9, 11.1], "HSE06-D3(BJ)": [8.0, 9.8, 11.0], "ωB97M-V": [9.4, 10.9, 11.9], "spread": [2.1, 1.7, 1.4]}}}, "fastest_reaction_by_r²SCAN+rVV10_at_250_C": {"equation": "NH₂* + BuSH → SBu* + NH₃", "sort": "condensation of its S–H with the face's N–H group", "lengths_at_its_top_Å": {"S–H, parting": 2.42, "H–N, forming": 1.02, "Si–S, forming": 2.84}, "reaction_energy_with_the_by_product_in_the_gas_eV": {"r²SCAN+rVV10": -0.19, "rev-vdW-DF2": -0.22, "optB88-vdW": -0.29, "HSE06-D3(BJ)": -0.34, "ωB97M-V": -0.2, "spread": "0.15 eV (79%)"}, "the_same_with_the_product_settled_to_a_lower_form_which_the_rates_do_not_use_eV": {"r²SCAN+rVV10": -0.32, "rev-vdW-DF2": -0.33, "optB88-vdW": -0.42, "HSE06-D3(BJ)": -0.46, "ωB97M-V": -0.36, "spread": "0.14 eV (44%)"}, "desorption_barrier_of_the_by_product_eV": {"r²SCAN+rVV10": 0.54, "rev-vdW-DF2": 0.51, "optB88-vdW": 0.57, "HSE06-D3(BJ)": 0.56, "ωB97M-V": 0.55, "spread": "0.06 eV (11%)"}, "vibrations": "calculated", "log10_prefactor_per_second_at_250_C": 11.6}, "other_reactions": [{"equation": "BuSH → SBu* + H*, by S–H scission, opening one of the face's Si–N bonds", "notes_on_the_results": {"doubts": ["At 250 °C its product mostly falls back."]}}]}}, "inhibitor_layers": {"TiN(100)": {"form": "a layer of C₄H₉S from BuSH, held by S–Ti bonds (BuSH → C₄H₉S* + ½ H₂)", "doubts": ["Some of these results are doubtful; see the notes after them."], "molecules_in_the_cell": 10, "molecules_per_nm2": 5.6, "height_Å": 7.6, "bonds_to_the_face": {"S–Ti": {"for_each_molecule": 1.8, "mean_Å": 2.59}}, "share_of_the_face_hidden_from_above": 1.0, "widest_opening_from_above_Å": 0.1, "widest_opening_with_one_missing_Å": 0.3, "energy_of_adding_the_first_eV": {"r²SCAN+rVV10": -1.57, "rev-vdW-DF2": -1.33, "optB88-vdW": -1.49, "spread": "0.24 eV (15%)"}, "loss_by_heat": {"equation": "C₄H₉S* → C₄H₉* + S*", "doubts": ["Like thiolates on this face pass their alkyl to a neighbour's S, over far lower tops. No such path was calculated here, so the layer may go sooner than this.", "Some of these results are doubtful; see the notes after them."], "reaction_energy_eV": {"r²SCAN+rVV10": 2.25, "rev-vdW-DF2": 2.47, "optB88-vdW": 2.38, "spread": "0.22 eV (10%)"}, "vibrations": "calculated and estimated", "notes_on_the_results": {"doubts": ["By r²SCAN+rVV10 at 250 °C its product mostly falls back, so its rate of crossing is an upper limit on its decomposing by this path.", "A stretch of its way has no located saddle, and a higher one may lie there.", "In C₄H₉S* → C₄H₉* + S* nothing was followed to the gas. Its products lie where the path ended, which may be far above their lowest places. So the molecule may decompose nearly as fast as it crosses that top.", "The layer is crowded, in that its weakest molecule gains up to 0.6 eV less than a lone one in r²SCAN+rVV10. Any one molecule's loss can relieve that, so a fast loss may only thin the layer."]}}, "loss_by_H₂": {"equation": "C₄H₉S* + H₂ → BuSH + H* (one of its paths)", "doubts": ["Some of these results are doubtful; see the notes after them."], "vibrations": "calculated", "notes_on_the_results": {"doubts": ["A stretch of its way has no located saddle, and a higher one may lie there.", "This is of H₂'s binding. No bound state of the whole molecule was found.", "The layer is crowded, in that its weakest molecule gains up to 0.6 eV less than a lone one in r²SCAN+rVV10. Any one molecule's loss can relieve that, so a fast loss may only thin the layer."]}}, "notes_on_the_results": {"doubts": ["The program warned of the cell with 8 molecules (density in vacuum).", "The program warned of the cell with 10 molecules (density in vacuum).", "The program warned of the cell with 11 molecules (density in vacuum)."]}}, "Si₃N₄": {"height_Å": 4.0, "bonds_to_the_face": {"S–Si": {"for_each_molecule": 1.0, "mean_Å": 2.16}}, "share_of_the_face_hidden_from_above": 0.75, "widest_opening_with_one_missing_Å": 5.9, "face's_protons_left_in_the_cell": {"N–H": 9}, "energy_of_adding_the_first_eV": {"r²SCAN+rVV10": -0.42, "rev-vdW-DF2": -0.42, "optB88-vdW": -0.54, "HSE06-D3(BJ)": -0.61, "ωB97M-V": -0.45, "spread": "0.19 eV (45%)"}, "notes_on_the_results": {"doubts": ["By r²SCAN+rVV10 this form wouldn't be taken up in 100 s at 100 Pa and then stay for a second, between 100 and 300 °C, so the layer may not form."]}}}, "precursor_on_a_full_layer": {"TiN(100)": {"cell": "1.78 nm², with 300 atoms in the slab and its layer, 2×2 k-points and a cutoff of 540 eV", "not_searched": ["The clean face's reaction CCTBA → C₁₂H₉Co₂O₆* + H*, by C–H scission, with the H going to the face's N wasn't searched here."], "whole_molecule": {"held_by": "no bond or hydrogen bond, going by distances", "shortest_distances_Å": {"its H to an inhibitor's H": 2.24}, "height_of_its_Co_above_the_undisturbed_layer's_highest_heavy_atom_Å": 3.8, "bader_charge_of_the_bound_molecule_e": -0.02, "binding_energy_eV": {"r²SCAN+rVV10": -0.59, "rev-vdW-DF2": -0.51, "optB88-vdW": -0.8, "spread": "0.29 eV (49%)"}, "vibrations": "estimated", "desorption": {"log10_rate_constant_per_second": {"r²SCAN+rVV10": ["at once", "at once", "at once"], "rev-vdW-DF2": ["at once", "at once", "at once"], "optB88-vdW": [10.7, 12.3, "at once"]}}}, "notes_on_the_results": {"doubts": ["The search met a form of the layer that lies 0.61 eV below the one that it was given, and its energies count from that."]}}, "Si₃N₄": "It wasn't calculated, since this layer isn't shown to stay at any of these temperatures, by any of the methods."}, "precursor_on_a_layer_with_one_molecule_missing": {"TiN(100)": {"cell": "1.78 nm², with 286 atoms in the slab and its layer, 2×2 k-points and a cutoff of 540 eV", "not_searched": ["The clean face's reaction CCTBA → C₁₂H₉Co₂O₆* + H*, by C–H scission, with the H going to the face's N wasn't searched here."], "whole_molecule": {"held_by": "no bond or hydrogen bond, going by distances", "height_of_its_Co_above_the_undisturbed_layer's_highest_heavy_atom_Å": 2.2, "bader_charge_of_the_bound_molecule_e": -0.03, "binding_energy_eV": {"r²SCAN+rVV10": -0.61, "rev-vdW-DF2": -0.48, "optB88-vdW": -0.8, "spread": "0.32 eV (52%)"}, "vibrations": "estimated", "desorption": {"log10_rate_constant_per_second": {"r²SCAN+rVV10": ["at once", "at once", "at once"], "rev-vdW-DF2": ["at once", "at once", "at once"], "optB88-vdW": [10.7, 12.3, "at once"]}}}, "notes_on_the_results": {"doubts": ["The search met a form of the layer that lies 0.19 eV below the one that it was given, and its energies count from that."]}}, "Si₃N₄": "It wasn't calculated, since this layer isn't shown to stay at any of these temperatures, by any of the methods."}, "run_times": {"about": "Measured hours of all the calculations that this pair draws on, most of which other records share. A card is a GPU.", "programs": ["dft", "dft", "PET-MAD-S 1.6.0", "simple-dftd3 1.7"], "r²SCAN+rVV10": {"core_hours": 2833.23}, "rev-vdW-DF2": {"core_hours": 233.45}, "optB88-vdW": {"core_hours": 236.63}, "HSE06-D3(BJ)": {"core_hours": 61.41, "card_hours": 0.07}, "ωB97M-V": {"core_hours": 200.58, "card_hours": 0.13}, "searches, and other runs": {"core_hours": 1193.63, "card_hours": 0.3}}}